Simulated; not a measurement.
{"formula": "AuAlS2", "space_group": "Ibam", "property": "effective masses", "method": {"name": "r²SCAN+rVV10 without spin–orbit coupling or phonons, as the bare bands' conductivity masses, averaged over each edge's carriers at 300 K", "program": "The DFT code and BoltzTraP2 26.3.1", "known_error": "In our tests against HSE06 with spin–orbit coupling, r²SCAN's mean masses were 8% off for the electrons of 12 semiconductors and 13% off for the holes of nine, which were mostly too light."}, "notes": ["The layers lie in the ac plane.", "A carrier's mass is the harmonic mean over directions.", "The distance to the next band is the least at one k-point, among the states within 0.1 eV of the edge.", "Spin–orbit coupling on its heavy atoms can change the masses markedly.", "Coordinates of k are in the reciprocal axes of the conventional cell.", "The remaining notes are on the crystal's structure and ground state.", "The gap in r²SCAN+rVV10 is typically 20 to 30% too narrow, by our tests.", "With spin–orbit coupling a gap in r²SCAN+rVV10 is usually too narrow, so it needn't be nearer the real one than the gap without."], "structure": {"cell": {"a": 6.362, "b": 8.949, "c": 5.991}, "sites": [["Au", "4c", 0, 0, 0], ["Al", "4b", 0.5, 0, 0.25], ["S", "8j", 0.1879, 0.362, 0]], "relaxed_in": "r²SCAN+rVV10", "starting_structure": "a calculated one from the Alexandria database"}, "values": {"electron_mass_mₑ": 0.4, "electron_masses_by_direction_mₑ": {"along c": 0.27, "along a": 0.36, "along b": 0.97}, "electron_mass_within_layers_mₑ": 0.31, "electron_density_of_states_mass_mₑ": 0.58, "effective_density_of_conduction_states_at_300_K_per_cm3": 1.1e+19, "conduction_bottom_at": "Γ", "distance_to_the_next_conduction_band_eV": 0.0, "hole_mass_mₑ": 0.31, "hole_masses_by_direction_mₑ": {"along c": 0.15, "along b": 0.64, "along a": 0.76}, "hole_mass_within_layers_mₑ": 0.25, "hole_density_of_states_mass_mₑ": 0.4, "effective_density_of_valence_states_at_300_K_per_cm3": 6.5e+18, "valence_top_at": "zone-boundary point k = (0, 1, 0)", "distance_to_the_next_valence_band_eV": 2.23}, "ground_state": {"method": "r²SCAN+rVV10", "program": "dft", "energy_above_hull_meV_per_atom": 47, "magnetic_order": "none"}, "notes_on_the_results": {"notes": ["The remaining notes are on the crystal's structure and ground state.", "The crystal lies 47 meV per atom above another structure of this formula, one from OQMD in space group R-3m."]}, "run_times": {"this_property": ["r²SCAN+rVV10 single point with band energies, 2 runs (8 atoms, 4×4×4 k-mesh): 6 s (bands at 1 k-point) and 9 s (bands at 58 k-points) on 4 vCPUs (AMD EPYC).", "r²SCAN+rVV10 single point with band energies, 5 runs (8 atoms, 4×4×4 k-mesh): from 6 s (bands at 249 k-points) to 8 s (bands at 246 k-points) on 16 vCPUs (AMD EPYC), summing to 34 s.", "BoltzTraP2, band interpolation and Boltzmann transport (8 atoms, 4 bands, 764 irreducible k-points): 34 s on 4 vCPUs (AMD EPYC).", "Together these used 12 vCPU-minutes."]}}